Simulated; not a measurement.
{"fragment": "CH3CH2CHC", "formula": "C4H6", "face": "NiSi(010)", "about": "Part of a network of reactions for the thermal atomic layer deposition of NiSi on itself. The slab was cut from the crystal at rev-vdW-DF2's lattice (a = 5.156, b = 3.364, c = 5.600 Å), and is 6.7 Å thick, with its lowest 40% of atoms held and Ni and Si outermost. In rev-vdW-DF2 its surface energy is 16% above that of the lowest face that was tried, (111), at chemical potentials midway between those of the film's equilibria with its two neighbouring solids. In rev-vdW-DF2's tests of this slab with Cl, CO and an adatom, a finer k-mesh than the energies' moved an energy of adsorption by up to 0.01 eV (0.9%), a wider cell (where the site was the same) by 0.05 eV (3.9%), and more held layers by 0.03 eV (2.3%), where the percentages are of those energies' mean size. Large adsorbates in the wide cell also shift the top atoms sideways, by up to 0.5 Å, which those tests don't cover. ", "method": "Plane-wave PAW DFT. rev-vdW-DF2 made the structures and vibrations, from starts that learned potentials proposed, and r²SCAN+rVV10, optB88-vdW and RPBE are single points on those structures. optB88-vdW is close kin to rev-vdW-DF2, so their agreement shows little, and RPBE has no dispersion, so it binds large fragments too weakly. A star marks what is adsorbed. Each fragment is alone in its cell on a clean face, where a film that grows is crowded and rough. Energies are electronic, with no zero-point energy unless they say so. The slab is Ni40Si40, with its lowest 32 atoms held, in a cell of 1.16 nm² by 25 Å, with a dipole correction. Its k-mesh is 2×2 shifted for structures and 3×3 shifted for energies, which are extrapolated from a Gaussian smearing of 0.2 eV. Each energy had a search for lower electronic states. rev-vdW-DF2's also tested for a magnet, and the other methods have spin only where it found one. Free molecules and solids were relaxed in rev-vdW-DF2 too, in cells and meshes of their own, and each method has one cutoff for them and the slab. Atoms count as bonded within 1.22 times the sum of their covalent radii plus 0.1 Å, and hollows of different stacking aren't told apart. Wavenumbers are with the slab held still, so by the reduced mass the stretch of a bond to one of its atoms is too low, by up to about half where that atom is much the lighter.", "search": "The learned potential PET-MAD relaxed 112 starts, which were made by docking it at random sites. It then tried 64 changes to the lowest. Another learned potential relaxed 144 more starts. DFT relaxed 5 of the proposed structures.", "known_errors": ["Against 9 binding energies of H, O and small molecules on Ru, Rh and Ir, derived from measurements, the mean absolute error was 0.33 eV (29% of the mean size) in rev-vdW-DF2, 0.49 (43%) in r²SCAN+rVV10, 0.33 (29%) in optB88-vdW and 0.29 (25%) in RPBE. In rev-vdW-DF2, all of them were too strong. RPBE's error is mostly that of NH₃ and two alkanes, which it binds too weakly or not at all. In rev-vdW-DF2, 7 differences between them of over 0.2 eV (0.61 on average) were 25% off, and 100% had the right sign. So rev-vdW-DF2 missed our pass mark (0.2 eV and 25%, with differences under 50% off and 85% right in sign). Trends between faces are barely tested. No measured case had a halogen, a precursor or a large ligand, or was on Mo or a compound.", "A random 75 early fragments were searched again, about three times as hard and from another seed. In rev-vdW-DF2 that found a state over 0.1 eV lower (3% of a mean formation energy) in 6 of them, by at most 0.8 eV. The larger ones among them had had about 50 to 65 starts on PET-MAD, where later ones have 112."], "formation_energy_eV": {"reaction": "4 CH4(g) → CH3CH2CHC* + 5 H2(g)", "rev-vdW-DF2": 2.76, "r²SCAN+rVV10": 3.01, "optB88-vdW": 2.73, "RPBE": 3.99, "range": "1.26 eV, 40% of their mean size (0.28 eV without RPBE)", "signs": "agree"}, "in_rev-vdW-DF2": {"bonded": "C to 1 Ni and 2 Si; C to 1 Ni", "bonds_to_the_slab_Å": {"C1–Si(s)": [1.89, 1.92], "C1–Ni(s)": [2.19], "C2–Ni(s)": [2.25]}, "own_bonds_Å": {"C1–C2": 1.39, "C2–C4": 1.5, "C4–C7": 1.53}, "bader_charge_e": -1.35, "bader_charges_e": {"C1": -1.37, "C2": -0.08, "C4": 0.05, "C7": 0.03}, "work_function_eV": {"clean": 5.01, "with_it": 4.52}, "d_band_centre_of_the_bonded_atoms_when_clean_eV": -1.77, "largest_move_of_a_slab_atom_Å": 0.18, "wavenumbers_cm-1": "73 78 141 197 232 247 341 422 483 681 736 790 879 1011 1043 1098 1222 1254 1283 1357 1395 1422 1432 1438 2880 2906 2909 2967 2978 3014", "poses_and_their_eV_above_it_on_the_structures_mesh": [["C to 1 Ni and 2 Si; C to 1 Ni", 0.0], ["C to 1 Ni and 2 Si; C to 1 Ni", 0.03], ["C to 1 Ni and 2 Si; C to 1 Ni", 0.05]], "structure_Å": "C1 0.00 0.00 0.99; C2 0.87 0.41 2.00; H3 1.53 -0.34 2.45; C4 0.71 1.65 2.84; H5 0.08 1.37 3.71; H6 0.13 2.42 2.29; C7 2.02 2.24 3.35; H8 2.63 1.48 3.86; H9 1.84 3.07 4.04; H10 2.63 2.63 2.51; Si(s) 0.46 -1.56 0.03; Si(s) -1.36 0.97 0.05; Ni(s) 1.96 0.27 0.04"}, "run_times": ["a search for a fragment's poses with the learned potential PET-MAD (90 atoms): 751 s on 16 vCPUs (AMD EPYC).", "relaxations with a learned potential, and not DFT (90 atoms): 31 s on one shared H100.", "rev-vdW-DF2 relaxation of a slab, 6 runs (80 to 90 atoms): 40 to 200 s each on 16 vCPUs (AMD EPYC, Intel Xeon).", "rev-vdW-DF2 single point on a slab, with a search for lower electronic states, 3 runs (80 to 90 atoms): 38 to 591 s each on 16 vCPUs (AMD EPYC, Intel Xeon).", "r²SCAN+rVV10 single point on a slab, with a search for lower electronic states, 2 runs (80 to 90 atoms): 296 to 477 s each on 16 vCPUs (Intel Xeon).", "optB88-vdW single point on a slab, with a search for lower electronic states, 2 runs (80 to 90 atoms): 35 to 84 s each on 16 vCPUs (AMD EPYC).", "RPBE single point on a slab, with a search for lower electronic states, 2 runs (80 to 90 atoms): 28 to 136 s each on 16 vCPUs (AMD EPYC, Intel Xeon).", "rev-vdW-DF2 force constants of an adsorbate by finite differences in the DFT code, 2 runs (90 atoms): 461 to 553 s each on 16 vCPUs (AMD EPYC)."]}